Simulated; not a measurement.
{"formula": "SrNbO2N", "space_group": "I4/mcm", "property": "effective masses", "method": {"name": "r²SCAN without spin–orbit coupling or phonons, as the bare bands' conductivity masses, averaged over each edge's carriers at 300 K", "program": "The DFT code and BoltzTraP2 26.3.1"}, "notes": ["A carrier's mass is the harmonic mean over directions.", "The distance to the next band is the least at one k-point, among the states within 0.1 eV of the edge.", "Coordinates of k are in the reciprocal axes of the conventional cell."], "caution": "Some of these results are doubtful; see the notes after them.", "values": {"electron_mass_mₑ": 0.49, "electron_masses_by_direction_mₑ": {"in the ab plane": 0.4, "along c": 0.9}, "electron_density_of_states_mass_mₑ": 1.1, "effective_density_of_conduction_states_at_300_K_per_cm3": 3.1e+19, "conduction_bottom_at": "Γ", "distance_to_the_next_conduction_band_eV": 0.08, "hole_mass_mₑ": 0.39, "hole_masses_by_direction_mₑ": {"in the ab plane": 2.5, "along c": 0.15}, "hole_density_of_states_mass_mₑ": 0.86, "effective_density_of_valence_states_at_300_K_per_cm3": 2e+19, "valence_top_at": "Γ", "distance_to_the_next_valence_band_eV": 0.44}, "structure": {"cell": {"a": 5.635, "c": 8.185}, "sites": [["Sr", "4b", 0, 0.5, 0.25], ["Nb", "4c", 0, 0, 0], ["O", "8h", 0.2005, 0.7005, 0], ["N", "4a", 0, 0, 0.25]], "relaxed_in": "r²SCAN", "starting_structure": "a calculated one from the Open Quantum Materials Database"}, "ground_state": {"method": "r²SCAN", "program": "dft", "energy_above_hull_meV_per_atom": 59, "magnetic_order": "none"}, "notes_on_the_results": {"notes": ["HSE06 puts the conduction bottom near k = (0.3, 0.3, 0), so the electrons' masses may differ from these.", "The gap of these bands, 0.64 eV, is well under HSE06's with spin–orbit coupling, 1.42, so a light band's mass is probably too light.", "The remaining notes are on the crystal's structure and ground state.", "The crystal lies 59 meV per atom above another structure of this formula, one from OQMD in space group Ima2.", "At its size, the gap in r²SCAN is typically 20 to 40% too narrow, by our tests, and can be under half the real one."], "on_the_method": {"known_error": "These bands' gap is far from HSE06's, which our tests don't cover, and a light band's mass can then be off by a factor of two or more."}}, "run_times": {"this_property": ["r²SCAN single point with band energies (10 atoms, 200 k-points, bands at 50 k-points): 11 s on 4 vCPUs (Intel Xeon).", "r²SCAN single point with band energies, 5 runs (10 atoms, 200 k-points): from 5 s (bands at 176 k-points) to 14 s (bands at 320 k-points) on 16 vCPUs (Intel Xeon), summing to 47 s.", "BoltzTraP2, band interpolation and Boltzmann transport (10 atoms, 4 bands, 701 irreducible k-points): 20 s on 4 vCPUs (AMD EPYC).", "Together these used 15 vCPU-minutes."]}}